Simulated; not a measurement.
{"material": "amorphous SiO₂/largely crystalline HfO₂ with an oxide layer of 75% Li and 25% Eu", "family": "dipole layers between amorphous silica and largely crystalline hafnia", "design": {"dopant": "Li", "codopant": "Eu", "share": 25}, "added_cations_1e14_per_cm2": {"Eu": 1.81, "Li": 5.44}, "method": "Learned potentials made this structure. NEP89 quenched the two films, and PET-MAD relaxed them, and then, with every mass set to 25 u, melted the middle of the stack at 5000 K, held it at 3200 K for 4.5 ps, cooled it to 1400 K in 9 ps and then to 100 K, and relaxed it. r²SCAN in VASP at 420 eV (PAW, Γ point, dipole correction) then relaxed it for up to 12 steps, towards 0.12 eV/Å. Atoms tagged 0 stayed where the potentials put them, and those tagged 2 moved as one body. A threshold shift is the vacuum step of a blank, which is the same stack with a layer of HfO₂, less this stack's. The learned potential is poor for open 4f shells, so it melted Y in place of Eu, and only the DFT relaxation tells the two apart. There Eu is trivalent, with its 4f electrons held in the core, so their levels are left out of the gap. Our DFT code has no PAW file of Eu, Gd or Yb with 4f in the core, so VASP calculated these cells. The undoped ones are our DFT code's.", "check_against_measurements": "This method missed its check: for six elements, differences between mean shifts were 0.32 V off, where 0.25 was allowed and predicting no change gives 0.44. That supports a large change's direction, and not its size. The other quantities are unchecked. No measured shift was compared for Eu. No measured shift was compared for Li.", "limits": "There is no silicon channel, gate metal or fixed charge, and the layer was put at the interface by hand. The potentials have no explicit long-range electrostatics. PET-MAD's energies favour large dipoles more than r²SCAN's do, so it probably exaggerates differences between layers. The slab's free faces can set its gap. The melt's height is fixed by an assumed volume for each oxide, which the added thickness mostly repeats.", "note": "This is one small glass. Its step scatters from glass to glass by 0.6 to 1.2 V, depending on the layer, so only the mean of many is a prediction. A state's shares are of its weight inside VASP's PAW spheres, and another division would give other shares.", "zero_of_the_shifts": "The blank only adds HfO₂ to HfO₂, which should shift nothing, yet its vacuum step lies 0.26 ± 0.05 V from that of the stack with no layer, for an unknown cause. So the zero of these shifts is unsure by about that much, and those from the blank were mostly more negative than the measured ones.", "threshold_shift_of_all_cells_V": {"mean": -0.708, "standard_error": 0.075, "cells": 128, "mean_from_the_stack_with_no_layer": -0.443}, "r2SCAN": {"vacuum_step_hafnia_less_silica_eV": -1.084, "slab_gap_eV": 4.03, "highest_filled_state_shares": {"O": 0.96, "Si": 0.01, "Hf": 0.01, "Li": 0.02, "Eu": 0.01}, "lowest_empty_state_shares": {"O": 0.14, "Si": 0.0, "Hf": 0.86, "Li": 0.0, "Eu": 0.0}, "threshold_shift_V": -0.192, "largest_force_left_eV_per_angstrom": 0.136, "dopants": {"Eu": {"effective_coordination_number": 5.19, "oxygen_bond_angstrom": 2.304, "share_of_its_oxygens_on_Si": 0.83, "share_of_its_oxygens_on_Hf": 0.5}, "Li": {"effective_coordination_number": 3.09, "oxygen_bond_angstrom": 1.973, "share_of_its_oxygens_on_Si": 0.53, "share_of_its_oxygens_on_Hf": 0.82}}, "Si_O_Si_bridges": 37, "oxygens_on_one_Si": 22, "O_O_bonds": 0}, "structure_from_the_learned_potentials": {"cell_angstrom": [10.5, 10.5, 28.0], "elements": "O O O O O O Si O Si Si Si O O O O O Si Si Si O O O O O O Si Si Si O O O Si O O O O Si O O O O Si O O O O Si Si O O Si Si O O Si O O O O O Si Si Si Si O O O Si O O O Si O O Hf O O Hf Hf Hf O O O Hf O O O O Hf O O O Hf O O Hf O O O O Hf O Hf O O Hf O O O O O O Hf Hf Hf O Hf Hf O O O Hf Hf O Hf O O O Hf O Hf O O O O O O O O Hf Hf O O Hf Li O Li O O Li Eu Eu O Li O Li O Li", "tags": "01000110010010111010110110011101111010000110111101110000110000011010101022221112112112212212212122211122122221112211111112221112121121212122221111111111111111", "positions_angstrom": [[2.609, 7.785, 8.361], [6.508, 5.658, 11.829], [5.663, 5.964, 8.578], [4.306, 8.141, 6.413], [8.296, 1.01, 6.25], [8.796, 4.136, 14.006], [8.778, 5.059, 15.353], [8.242, 5.737, 7.573], [5.286, 4.387, 8.512], [1.544, 5.779, 11.27], [10.488, 8.053, 6.527], [6.395, 3.799, 7.502], [2.416, 0.857, 11.636], [2.153, 3.563, 5.793], [5.685, 3.872, 9.996], [1.159, 9.78, 9.59], [2.932, 9.575, 15.047], [8.825, 5.439, 6.087], [1.236, 8.184, 9.212], [3.838, 4.085, 7.85], [4.585, 1.13, 10.128], [3.119, 5.897, 11.541], [0.274, 1.742, 6.083], [8.253, 3.758, 11.017], [7.11, 9.388, 14.701], [6.728, 1.001, 6.58], [0.624, 3.317, 6.327], [1.915, 1.19, 13.17], [7.601, 6.996, 9.882], [9.608, 10.349, 10.981], [6.477, 1.127, 8.208], [5.718, 0.273, 9.387], [0.602, 5.424, 12.511], [6.774, 10.353, 10.535], [5.191, 7.763, 11.134], [6.797, 8.0, 7.597], [1.116, 3.168, 9.315], [1.538, 8.068, 6.009], [9.853, 0.628, 8.277], [2.889, 5.972, 6.338], [6.051, 10.086, 6.156], [0.07, 5.914, 17.574], [3.375, 3.196, 11.425], [4.785, 4.361, 5.433], [2.435, 2.24, 9.232], [1.086, 4.473, 10.276], [3.254, 1.85, 10.62], [10.464, 0.434, 9.755], [9.567, 6.902, 5.789], [0.154, 2.068, 10.135], [5.726, 9.012, 15.4], [6.663, 7.198, 11.242], [9.976, 4.324, 5.757], [4.895, 9.647, 8.477], [7.15, 6.618, 8.39], [6.222, 2.207, 5.596], [5.204, 2.967, 14.907], [1.153, 7.231, 10.515], [7.487, 4.775, 5.324], [0.604, 3.731, 7.881], [3.409, 4.463, 6.316], [5.507, 8.925, 7.159], [6.265, 3.812, 5.882], [6.734, 4.129, 11.259], [4.451, 9.394, 14.432], [0.049, 7.833, 8.179], [7.602, 4.29, 16.193], [2.859, 7.511, 6.777], [7.58, 8.105, 12.225], [9.984, 9.557, 6.178], [7.961, 1.236, 13.375], [9.77, 0.587, 6.67], [8.773, 3.599, 20.662], [1.78, 8.85, 20.669], [7.023, 10.264, 21.148], [3.523, 1.204, 22.676], [9.421, 9.451, 13.599], [3.631, 2.315, 15.943], [1.906, 3.936, 18.403], [5.275, 2.351, 22.25], [2.762, 4.001, 16.53], [2.542, 8.232, 15.832], [3.528, 8.895, 22.627], [9.014, 0.089, 15.17], [5.501, 7.457, 15.9], [1.776, 6.128, 20.86], [7.026, 6.455, 22.672], [0.251, 0.162, 16.179], [7.024, 5.014, 21.146], [1.775, 3.6, 20.665], [10.489, 4.759, 18.796], [5.278, 3.597, 20.663], [3.524, 10.263, 21.151], [1.996, 10.125, 13.804], [8.774, 8.848, 20.666], [7.994, 10.086, 12.12], [0.026, 6.454, 22.674], [5.273, 0.876, 20.862], [7.025, 1.205, 22.672], [7.136, 2.458, 18.68], [6.786, 6.173, 16.994], [10.176, 5.126, 16.194], [8.774, 2.352, 22.247], [3.526, 3.646, 22.621], [1.685, 6.089, 17.585], [1.777, 7.599, 22.252], [1.775, 0.878, 20.861], [0.024, 1.206, 22.674], [3.527, 6.453, 22.672], [2.878, 2.21, 14.011], [6.952, 7.728, 18.256], [3.957, 7.327, 18.181], [0.025, 10.265, 21.15], [3.525, 5.014, 21.146], [6.809, 0.949, 17.522], [2.963, 0.332, 16.126], [5.519, 3.731, 18.555], [3.497, 6.332, 16.31], [6.999, 5.068, 18.878], [8.342, 9.97, 16.998], [3.619, 4.528, 19.101], [5.276, 7.6, 22.248], [1.775, 2.351, 22.25], [0.024, 8.896, 22.625], [5.05, 8.838, 18.57], [3.394, 10.006, 18.919], [1.749, 2.017, 18.007], [8.775, 0.875, 20.859], [1.501, 0.121, 17.734], [5.273, 8.848, 20.663], [7.132, 2.837, 14.34], [6.956, 10.117, 19.086], [5.276, 6.126, 20.857], [3.69, 5.899, 14.424], [7.022, 8.897, 22.622], [0.414, 1.736, 13.157], [7.025, 3.648, 22.624], [5.513, 9.878, 16.802], [0.022, 3.647, 22.621], [0.025, 5.015, 21.147], [8.776, 7.6, 22.251], [8.776, 6.127, 20.86], [0.002, 9.954, 18.948], [8.695, 8.83, 18.556], [2.289, 7.508, 19.142], [5.118, 5.105, 17.002], [8.21, 7.89, 14.01], [9.699, 7.2, 17.9], [7.742, 1.627, 15.862], [8.516, 3.72, 18.824], [4.058, 4.168, 13.121], [10.064, 3.534, 12.142], [4.964, 2.046, 17.457], [4.022, 6.951, 10.046], [6.137, 3.332, 12.564], [0.437, 9.501, 12.584], [8.145, 6.549, 15.358], [4.066, 7.204, 12.638]]}, "structure_after_r2SCAN": {"cell_angstrom": [10.5, 10.5, 28.0], "elements": "O O O O O O Si O Si Si Si O O O O O Si Si Si O O O O O O Si Si Si O O O Si O O O O Si O O O O Si O O O O Si Si O O Si Si O O Si O O O O O Si Si Si Si O O O Si O O O Si O O Hf O O Hf Hf Hf O O O Hf O O O O Hf O O O Hf O O Hf O O O O Hf O Hf O O Hf O O O O O O Hf Hf Hf O Hf Hf O O O Hf Hf O Hf O O O Hf O Hf O O O O O O O O Hf Hf O O Hf Li O Li O O Li Eu Eu O Li O Li O Li", "tags": "01000110010010111010110110011101111010000110111101110000110000011010101022221112112112212212212122211122122221112211111112221112121121212122221111111111111111", "positions_angstrom": [[2.609, 7.785, 8.361], [6.566, 5.67, 11.776], [5.663, 5.964, 8.578], [4.306, 8.141, 6.413], [8.296, 1.01, 6.25], [8.845, 4.28, 13.742], [8.897, 5.193, 15.08], [8.242, 5.737, 7.573], [5.286, 4.387, 8.512], [1.627, 5.769, 11.196], [10.488, 8.053, 6.527], [6.395, 3.799, 7.502], [2.263, 0.872, 11.562], [2.153, 3.563, 5.793], [5.658, 3.868, 9.984], [1.153, 9.771, 9.59], [2.934, 9.516, 14.862], [8.825, 5.439, 6.087], [1.237, 8.181, 9.211], [3.838, 4.085, 7.85], [4.547, 1.08, 10.154], [3.213, 5.933, 11.36], [0.274, 1.742, 6.083], [8.301, 3.832, 10.8], [6.932, 9.657, 14.028], [6.728, 1.001, 6.58], [0.624, 3.317, 6.327], [1.888, 1.124, 13.138], [7.673, 6.972, 9.848], [9.594, 10.358, 10.983], [6.477, 1.127, 8.208], [5.713, 0.273, 9.393], [0.78, 5.342, 12.484], [6.769, 10.374, 10.543], [5.333, 7.824, 11.136], [6.797, 8.0, 7.597], [1.148, 3.154, 9.278], [1.538, 8.068, 6.009], [9.853, 0.628, 8.277], [2.889, 5.972, 6.338], [6.051, 10.086, 6.156], [0.225, 6.024, 17.254], [3.263, 3.18, 11.326], [4.785, 4.361, 5.433], [2.428, 2.172, 9.136], [1.136, 4.493, 10.187], [3.194, 1.809, 10.558], [10.447, 0.421, 9.759], [9.567, 6.902, 5.789], [0.186, 2.065, 10.115], [5.76, 9.114, 14.952], [6.795, 7.218, 11.231], [9.976, 4.324, 5.757], [4.895, 9.647, 8.477], [7.15, 6.618, 8.39], [6.222, 2.207, 5.596], [5.308, 2.895, 14.731], [1.141, 7.241, 10.526], [7.487, 4.775, 5.324], [0.604, 3.731, 7.881], [3.409, 4.463, 6.316], [5.507, 8.925, 7.159], [6.265, 3.812, 5.882], [6.796, 4.167, 11.147], [4.366, 9.308, 14.109], [0.049, 7.833, 8.179], [7.699, 4.436, 15.905], [2.859, 7.511, 6.777], [7.824, 8.079, 12.127], [9.984, 9.557, 6.178], [8.174, 1.483, 13.102], [9.77, 0.587, 6.67], [8.951, 3.702, 20.244], [1.958, 8.952, 20.251], [7.201, 10.366, 20.73], [3.701, 1.306, 22.258], [9.513, 9.584, 13.564], [3.707, 2.301, 15.773], [2.093, 4.065, 18.04], [5.453, 2.453, 21.832], [2.937, 4.131, 16.155], [2.55, 8.202, 15.676], [3.707, 8.998, 22.209], [9.545, 0.544, 14.836], [5.716, 7.57, 15.513], [1.954, 6.231, 20.442], [7.204, 6.557, 22.254], [0.592, 0.473, 16.039], [7.203, 5.116, 20.728], [1.954, 3.703, 20.247], [10.646, 4.858, 18.455], [5.456, 3.7, 20.245], [3.702, 10.365, 20.733], [1.927, 10.051, 13.68], [8.953, 8.95, 20.248], [7.921, 10.126, 12.159], [0.204, 6.557, 22.256], [5.452, 0.979, 20.444], [7.203, 1.308, 22.254], [7.338, 2.566, 18.247], [6.908, 6.316, 16.676], [10.311, 5.21, 15.895], [8.952, 2.454, 21.829], [3.704, 3.748, 22.203], [1.848, 6.156, 17.277], [1.955, 7.702, 21.834], [1.954, 0.98, 20.443], [0.202, 1.308, 22.256], [3.705, 6.555, 22.254], [2.93, 2.125, 13.883], [7.149, 7.875, 17.899], [4.2, 7.431, 17.799], [0.203, 10.367, 20.732], [3.704, 5.116, 20.728], [7.016, 1.05, 17.096], [3.145, 0.274, 15.912], [5.714, 3.806, 18.164], [3.626, 6.342, 16.029], [7.16, 5.181, 18.517], [8.596, 10.085, 16.496], [3.799, 4.662, 18.696], [5.454, 7.703, 21.83], [1.953, 2.453, 21.832], [0.202, 8.998, 22.207], [5.291, 8.941, 18.16], [3.627, 10.114, 18.571], [2.225, 2.145, 17.629], [8.953, 0.977, 20.441], [1.807, 0.247, 17.58], [5.452, 8.951, 20.245], [7.231, 2.947, 14.145], [7.172, 10.252, 18.657], [5.454, 6.228, 20.439], [3.828, 6.077, 14.14], [7.201, 8.999, 22.204], [0.382, 1.686, 13.374], [7.203, 3.75, 22.206], [5.706, 9.982, 16.376], [0.2, 3.75, 22.203], [0.203, 5.118, 20.729], [8.954, 7.703, 21.833], [8.954, 6.23, 20.442], [0.164, 10.111, 18.595], [8.9, 9.005, 18.104], [2.48, 7.568, 18.737], [5.286, 5.188, 16.644], [8.374, 8.104, 13.95], [9.915, 7.348, 17.578], [8.08, 1.834, 15.594], [8.693, 3.836, 18.406], [4.118, 4.212, 12.965], [10.088, 3.492, 12.004], [5.132, 2.08, 17.195], [4.162, 7.013, 9.999], [6.21, 3.338, 12.42], [0.366, 9.283, 12.318], [8.319, 6.698, 15.143], [4.142, 7.294, 12.575]]}, "run_times": ["melt and quench of 2 cells with the learned potential PET-MAD, 64 runs (158 atoms): 2,385 to 8,023 s each on 4 vCPUs (AMD EPYC, Intel Xeon).", "r²SCAN relaxation in VASP, 128 runs (158 atoms): 841 to 3,343 s each on 16 vCPUs (AMD EPYC, Intel Xeon).", "HSE06 single point in VASP, 4 runs (158 atoms): 1,158 to 1,667 s each on 16 vCPUs (AMD EPYC, Intel Xeon)."]}